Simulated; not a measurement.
{"formula": "VCrMnGe", "space_group": "F-43m", "property": "magnetic moments under pressure", "method": {"name": "r²SCAN, from cells of slightly less and more volume with the shape and atoms relaxed, at 0 K", "program": "dft", "known_error": "In our tests of r²SCAN on three strongly magnetic metals, the net moment's fall with pressure was within 12% of the measured one in two of them, but three times too small in YFe₂, and in 29 crystals whose d ln m/d ln V was 1 or more, another meta-GGA found no magnetic order in half, and typically differed by a factor of two in the rest."}, "notes": ["r²SCAN can give V, Cr or Mn moments that are too large, or that the real metal lacks, and may then make it far too soft. In one test, on ten metals in which a third or more of the atoms were of those elements and had at least 1 μB, three bulk moduli were 24 to 43% below the measured ones, and the rest within 18%.", "The remaining notes are on the crystal's structure and ground state.", "r²SCAN puts the magnetic metals Cr, Fe and Co too low in energy beside many of their compounds, so one that has been made can seem unstable, most of all where that element is among its competing phases.", "r²SCAN can give a metal moments that are too large, or that the real one lacks, and can choose the wrong order."], "structure": {"cell": {"a": 5.827}, "sites": [["V", "4a", 0, 0, 0], ["Cr", "4c", 0.25, 0.25, 0.25], ["Mn", "4d", 0.75, 0.75, 0.75], ["Ge", "4b", 0.5, 0.5, 0.5]], "relaxed_in": "r²SCAN", "starting_structure": "a calculated one from the Open Quantum Materials Database"}, "values": {"log_moment_slope_with_log_volume": 1.79, "hydrostatic_bulk_modulus_GPa": 189}, "ground_state": {"method": "r²SCAN", "program": "dft", "energy_above_hull_meV_per_atom": 77, "magnetic_order": "ferrimagnetic"}, "notes_on_the_results": {"notes": ["With 2% less and more volume (steps of 0.02 in ln V), and the shape and atoms relaxed, in the same magnetic order, the pressure changes by +3.98 and −3.59 GPa, which is a bulk modulus of 189 GPa.", "The integral of the spin density's size, which is 1.25 μB per atom, changes by −3.51% when squeezed and by +3.64% when stretched, so d ln m/d ln V is 1.79. The net moment doesn't change."]}, "run_times": {"this_property": ["r²SCAN relaxation in a fixed cell, 3 runs (4 atoms, 16×16×16 k-mesh, spin-polarised, 1 step): 11 to 12 s each on 16 vCPUs (Intel Xeon), summing to 35 s."]}}